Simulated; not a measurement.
{"formula": "Zn3As2O6", "space_group": "Pbam", "property": "vacancy", "of": {"defect": "As vacancy", "charge": 0}, "method": {"name": "r²SCAN supercell, relaxed in a fixed cell", "program": "dft", "known_error": "In 25 pure metals the vacancy's energy was 0.3 eV from the measured one on average and up to 1.1 eV off, and five vacancies other than O's in compounds with a gap were 0.2 to 1.1 eV too low; no alloy or metallic compound was checked, and of magnetic compounds only two oxides, whose O vacancies were 0.3 and 0.9 eV too high."}, "notes": ["Only the neutral defect was calculated, though in a crystal with a gap a charged one may cost less.", "An element's sites are numbered in the order in which the structure lists them.", "The remaining notes are on the crystal's structure and ground state.", "The gap in r²SCAN is typically 20 to 30% too narrow, by our tests."], "values": {"formation_energy_with_its_atom_put_in_its_element_eV": null, "element_as": null, "change_of_net_moment_muB": null}, "structure": {"cell": {"a": 6.139, "b": 14.375, "c": 7.818}, "sites": [["Zn", "4e", 0, 0, 0.1852], ["Zn", "8i", 0.067, 0.2217, 0.2844], ["As", "4g", 0.0885, 0.6254, 0], ["As", "4h", 0.2268, 0.4017, 0.5], ["O", "4g", 0.1657, 0.0614, 0], ["O", "4h", 0.164, 0.2812, 0.5], ["O", "8i", 0.0863, 0.8957, 0.3261], ["O", "8i", 0.1524, 0.6998, 0.1748]], "relaxed_in": "r²SCAN", "starting_structure": "a measured one from the Crystallography Open Database"}, "ground_state": {"method": "r²SCAN", "program": "dft", "energy_above_hull_meV_per_atom": 0, "magnetic_order": "none"}, "notes_on_the_results": {"notes": ["Its energy isn't settled. Of the 49 atoms over 5.1 Å away, it moves 1 by more than the 0.5 Å that is allowed. The largest such move is As's 0.63 Å, so the supercell may be too small for it, or the crystal unstable. In a supercell of 88 atoms that repeats every 9.9 Å, the calculation gave 6.33 eV for the vacancy on As1, against black As (space group Cmce, not its usual form). The cell's net moment changed by 1.00 μB. A lone vacancy's energy in this crystal may be very different, so nothing here counts as a value. A learned potential (PET-OMat) gave DFT its first guess. Four further starting structures for DFT, on one of the sites, had a new bond between two of the vacancy's anions, or one anion moved into the empty site. Those gave no clearly lower form."]}, "run_times": {"this_property": ["The learned potential PET-OMat, relaxations of a supercell with a vacancy (87 atoms, 2 defect positions): 2.8 min on 16 vCPUs (AMD EPYC).", "r²SCAN relaxation in a fixed cell, 13 runs (4 k-points): from 26 s (87 atoms, 7 steps) to 4.6 min (87 atoms, spin-polarised, 14 steps) on 16 vCPUs (Intel Xeon), summing to 21 min.", "r²SCAN single point, 15 runs: from 16 s (44 atoms, 32 k-points) to 79 s (87 atoms, 16 k-points, spin-polarised) on 16 vCPUs (Intel Xeon), summing to 12 min.", "r²SCAN single point (44 atoms, 8 k-points): 16 s on 4 vCPUs (Intel Xeon).", "Together these used 9.5 vCPU-hours.", "Its runs, timed or not, include those on the perfect crystal, but not any shared ones behind its element's energy."]}}